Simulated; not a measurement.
{"formula": "PbCuAsO4", "space_group": "P-1", "property": "infrared spectrum", "method": {"name": "r²SCAN, from the harmonic vibrations at Γ and the Born charges", "program": "dft", "known_error": "In our tests of r²SCAN on 200 measured infrared and Raman lines of 41 crystals, half of the frequencies were within 1.6% and nine in ten within 7%, soft ones worst, but no intensity was compared with a measurement."}, "notes": ["By symmetry, the optical modes are 21Ag, seen in Raman spectra alone; and 18Au, seen in infrared spectra alone.", "Only a few kinds of bond are examined in naming a mode's motion, so it may also stretch others.", "The lines are at their harmonic, transverse frequencies. Stability away from Γ wasn't calculated. Intensities are areas, averaged over directions and for a mole of the formula as it's written. A relative one has the largest as 100, and is null where symmetry forbids the line. Only the main shares of the kinetic energy are given.", "The values leave out spin–orbit coupling.", "The remaining notes are on the crystal's structure and ground state.", "r²SCAN binds monovalent Cu in oxides too weakly against divalent Cu and the metal, by about 0.1 eV for each Cu atom in our test against measurement. So it makes Cu₂O unstable against CuO and Cu, though the real one is stable.", "r²SCAN puts Cu's and Ag's filled d levels too high, so such a compound's gap is typically 0.8 to 1.5 eV too narrow, and can close.", "With spin–orbit coupling a gap in r²SCAN is usually too narrow, so it needn't be nearer the real one than the gap without."], "caution": "Some of these results are doubtful; see the notes after them.", "values": {"infrared_active_lines": 18, "strongest_line_cm-1": 780, "its_intensity_km_per_mol": 745, "total_intensity_km_per_mol": 3914, "highest_polar_longitudinal_frequency_cm-1": 867, "lines": [{"frequency_cm-1": 50, "symmetry": "Ag", "relative_intensity": null, "raman_active": true, "kinetic_energy": "Pb 85%"}, {"frequency_cm-1": 61, "symmetry": "Au", "relative_intensity": 5, "raman_active": false, "kinetic_energy": "Cu 42%, Pb 35%, O 19%"}, {"frequency_cm-1": 67, "symmetry": "Au", "relative_intensity": 9, "raman_active": false, "kinetic_energy": "Cu 44%, Pb 34%, O 17%"}, {"frequency_cm-1": 71, "symmetry": "Ag", "relative_intensity": null, "raman_active": true, "kinetic_energy": "Cu 58%, Pb 23%, O 16%"}, {"frequency_cm-1": 74, "symmetry": "Ag", "relative_intensity": null, "raman_active": true, "kinetic_energy": "Pb 78%"}, {"frequency_cm-1": 90, "symmetry": "Ag", "relative_intensity": null, "raman_active": true, "kinetic_energy": "Pb 76%"}, {"frequency_cm-1": 108, "symmetry": "Au", "relative_intensity": 5, "raman_active": false, "kinetic_energy": "Pb 42%, Cu 35%"}, {"frequency_cm-1": 110, "symmetry": "Ag", "relative_intensity": null, "raman_active": true, "kinetic_energy": "As 49%, O 32%"}, {"frequency_cm-1": 129, "symmetry": "Ag", "relative_intensity": null, "raman_active": true, "kinetic_energy": "Cu 43%, O 30%, Pb 17%"}, {"frequency_cm-1": 132, "symmetry": "Ag", "relative_intensity": null, "raman_active": true, "kinetic_energy": "Cu 61%, O 34%"}, {"frequency_cm-1": 133, "symmetry": "Au", "relative_intensity": 10, "raman_active": false, "kinetic_energy": "O 69%"}, {"frequency_cm-1": 141, "symmetry": "Au", "relative_intensity": 23, "raman_active": false, "kinetic_energy": "O 36%, As 31%, Pb 19%"}, {"frequency_cm-1": 143, "symmetry": "Ag", "relative_intensity": null, "raman_active": true, "kinetic_energy": "O 37%, Cu 32%, As 25%"}, {"frequency_cm-1": 158, "symmetry": "Au", "relative_intensity": 4, "raman_active": false, "kinetic_energy": "O 52%, Cu 38%"}, {"frequency_cm-1": 169, "symmetry": "Au", "relative_intensity": 5, "raman_active": false, "kinetic_energy": "O 66%, As 16%"}, {"frequency_cm-1": 178, "symmetry": "Ag", "relative_intensity": null, "raman_active": true, "kinetic_energy": "O 68%, Cu 22%"}, {"frequency_cm-1": 214, "symmetry": "Ag", "relative_intensity": null, "raman_active": true, "kinetic_energy": "O 81%"}, {"frequency_cm-1": 231, "symmetry": "Ag", "relative_intensity": null, "raman_active": true, "kinetic_energy": "O 46%, As 45%"}, {"frequency_cm-1": 257, "symmetry": "Au", "relative_intensity": 3, "raman_active": false, "kinetic_energy": "O 68%, As 17%"}, {"frequency_cm-1": 295, "symmetry": "Au", "relative_intensity": 5, "raman_active": false, "kinetic_energy": "O 57%, As 31%"}, {"frequency_cm-1": 316, "symmetry": "Au", "relative_intensity": 15, "raman_active": false, "kinetic_energy": "O 83%"}, {"frequency_cm-1": 319, "symmetry": "Ag", "relative_intensity": null, "raman_active": true, "kinetic_energy": "O 81%, As 18%"}, {"frequency_cm-1": 330, "symmetry": "Ag", "relative_intensity": null, "raman_active": true, "kinetic_energy": "O 82%"}, {"frequency_cm-1": 353, "symmetry": "Au", "relative_intensity": 35, "raman_active": false, "kinetic_energy": "O 76%, As 22%"}, {"frequency_cm-1": 388, "symmetry": "Ag", "relative_intensity": null, "raman_active": true, "kinetic_energy": "O 86%"}, {"frequency_cm-1": 403, "symmetry": "Ag", "relative_intensity": null, "raman_active": true, "kinetic_energy": "O 88%"}, {"frequency_cm-1": 437, "symmetry": "Au", "relative_intensity": 39, "raman_active": false, "kinetic_energy": "O 94%"}, {"frequency_cm-1": 497, "symmetry": "Au", "relative_intensity": 37, "raman_active": false, "kinetic_energy": "O 89%"}, {"frequency_cm-1": 520, "symmetry": "Ag", "relative_intensity": null, "raman_active": true, "kinetic_energy": "O 97%"}, {"frequency_cm-1": 567, "symmetry": "Au", "relative_intensity": 36, "raman_active": false, "kinetic_energy": "O 74%, Cu 23%"}, {"frequency_cm-1": 569, "symmetry": "Ag", "relative_intensity": null, "raman_active": true, "kinetic_energy": "O 64%, Cu 25%"}, {"frequency_cm-1": 761, "symmetry": "Au", "relative_intensity": 70, "raman_active": false, "kinetic_energy": "O 83%, As 17%", "motion": "stretches As–O"}, {"frequency_cm-1": 761, "symmetry": "Ag", "relative_intensity": null, "raman_active": true, "kinetic_energy": "O 82%, As 16%", "motion": "stretches As–O"}, {"frequency_cm-1": 764, "symmetry": "Au", "relative_intensity": 83, "raman_active": false, "kinetic_energy": "O 83%, As 16%", "motion": "stretches As–O"}, {"frequency_cm-1": 780, "symmetry": "Au", "relative_intensity": 100, "raman_active": false, "kinetic_energy": "O 84%, As 16%", "motion": "stretches As–O"}, {"frequency_cm-1": 787, "symmetry": "Ag", "relative_intensity": null, "raman_active": true, "kinetic_energy": "O 88%", "motion": "stretches As–O"}, {"frequency_cm-1": 796, "symmetry": "Ag", "relative_intensity": null, "raman_active": true, "kinetic_energy": "O 85%, As 15%", "motion": "stretches As–O"}, {"frequency_cm-1": 816, "symmetry": "Au", "relative_intensity": 42, "raman_active": false, "kinetic_energy": "O 92%", "motion": "stretches As–O"}, {"frequency_cm-1": 821, "symmetry": "Ag", "relative_intensity": null, "raman_active": true, "kinetic_energy": "O 89%", "motion": "stretches As–O"}]}, "structure": {"cell": {"a": 4.865, "b": 5.847, "c": 7.996, "alpha": 78.23, "beta": 74.97, "gamma": 84.06}, "sites": [["Pb", "2i", 0.0645, 0.2917, 0.3203], ["Cu", "2i", 0.377, 0.809, 0.9945], ["As", "2i", 0.4231, 0.2007, 0.6853], ["O", "2i", 0.2249, 0.3727, 0.5604], ["O", "2i", 0.2354, 0.9664, 0.8088], ["O", "2i", 0.2702, 0.9059, 0.4368], ["O", "2i", 0.4907, 0.3672, 0.8213]], "relaxed_in": "r²SCAN", "starting_structure": "a calculated one from the Materials Project"}, "ground_state": {"method": "r²SCAN", "program": "dft", "energy_above_hull_meV_per_atom": 5, "magnetic_order": "none"}, "notes_on_the_results": {"notes": ["The second strongest line, at 764 cm⁻¹, is 83% as strong as the strongest, so a small error could make them change places.", "The Born charges, as means over directions and each element's atoms, are 3.39 for Pb, 0.69 for Cu, 3.71 for As and −1.95 for O. A line's dipole needn't follow from the mean Born charges, since their principal values run from 0.20 to 1.37 for Cu and from −3.21 to −1.04 for O."]}, "run_times": {"this_property": ["r²SCAN DFPT Γ-point phonons, permittivity and Born charges with their ground state (14 atoms, 72 k-points, further k-points of its own for the field's response): 61 s on 16 vCPUs (AMD EPYC)."]}}